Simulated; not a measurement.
{"formula": "CoNpF6", "space_group": "C2/m", "property": "a calculation that gave no result", "of": {"calculation": "an absorption spectrum", "settings": {"gap": "HSE06", "wavelength": 589, "thickness": 500}}, "method": {"name": "an absorption spectrum, for the crystal as relaxed in r²SCAN+U (U = 2.3 eV on Co)", "program": "dft"}, "notes": ["The remaining notes are on the crystal's structure and ground state.", "A partly filled 5f shell has several states in r²SCAN, and a calculation can end in one that is up to 0.1 eV per atom above the lowest, with another gap and another ranking of the magnetic orders. An order of the 5f electrons can distort a crystal far more here than it really does: in our tests it strained a cubic one by 3.5%.", "The ground state's moments on neptunium are the spins alone, without the orbital moments that spin–orbit coupling brings. The real moments on neptunium, and their order, may be quite different, or they may vanish.", "r²SCAN puts the filled 5f levels of neptunium too high and the empty ones too low, so the real gap may be much wider than r²SCAN's, as it was by 1.5 to 2 eV in our tests of three dioxides.", "With spin–orbit coupling a gap in r²SCAN+U is usually too narrow, so it needn't be nearer the real one than the gap without.", "r²SCAN+U can choose the wrong magnetic order, or give one to a crystal that really has none."], "caution": "The crystal's structure or ground state is in some doubt; see the notes after the results.", "structure": {"cell": {"a": 9.812, "b": 5.966, "c": 5.687, "beta": 124.62}, "sites": [["Co", "2a", 0, 0, 0], ["Np", "2d", 0, 0.5, 0.5], ["F", "4i", 0.24, 0, 0.3453], ["F", "8j", 0.0496, 0.2429, 0.8095]], "relaxed_in": "r²SCAN+U (U = 2.3 eV on Co)", "starting_structure": "a calculated one from the Alexandria database"}, "ground_state": {"method": "r²SCAN+U", "program": "dft", "energy_above_hull_meV_per_atom": 47, "magnetic_order": "antiferromagnetic", "kind_of_order_is_decided_in_this_method": false}, "notes_on_the_results": {"notes": ["The electrons settled in another state when the spectrum was calculated.", "The remaining notes are on the crystal's structure and ground state.", "The crystal's relaxation began in space group Fm-3m with 8 atoms in the primitive cell, and didn't keep that symmetry.", "The magnetic order is undecided, since the states that were compared may fill their orbitals differently."]}, "run_times": {"this_calculation": ["HSE06 single point with band energies, 2 runs (16 atoms, 36 k-points, bands at 8 k-points, spin-polarised): 4.8 to 7.8 min each on 16 vCPUs (AMD EPYC).", "PBEsol+U single point, 2 runs (16 atoms, 12 k-points, spin-polarised): 7 to 41 s each on 4 vCPUs (Intel Xeon).", "PBEsol+U search for the lowest filling of the orbitals (16 atoms, 12 k-points, spin-polarised, light settings): 3.1 min on 4 vCPUs (Intel Xeon).", "r²SCAN+U single point with independent-particle optics (16 atoms, 140 k-points, 90 empty bands, k·p interpolation between the k-points, spin-polarised): 12 min on 16 vCPUs (AMD EPYC).", "Together these used 6.7 vCPU-hours."]}}